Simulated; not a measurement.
{"formula": "Nd2CuScS5", "space_group": "Cmc2_1", "property": "orbital make-up of the electronic states", "method": {"name": "r²SCAN, with Löwdin's projections of the states", "program": "our DFT code", "known_error": "In our tests on 61 crystals, our DFT code and VASP agreed within 0.05 eV on a centre and 1 point on a share nine times in ten, but another choice of orbitals often changes a share by 10 to 60% of itself, and typically moves a centre by 0.1 eV, or by 0.3 for an early metal's d and 0.7 for a metal's p."}, "notes": ["Our DFT code projects the states on free atoms' orbitals, made orthogonal by Löwdin's method, and our own script averages over energy, so counts and shares are approximate.", "A shell's centre is the mean energy of the middle 80% of its filled states, over all its element's atoms, and its marks are the means around their 10% and 90% points. Its count includes its share of the bonds, so a formally empty shell has one too.", "The shares of the highest filled and the lowest empty state are means over any states that are degenerate with them. Those within 0.3 eV can differ, since a flatter band nearby can outweigh that state.", "The rest of the states lies in shells that aren't named, such as most elements' outer s, or in no orbital, as between the atoms. Most metals' empty p shells aren't projected on, so their neighbours' counts and shares take in part of that weight.", "The d shells of Nd and Sc are wide enough to take in part of the neighbours' states, so their weight in the filled states can be too high.", "The remaining notes are on the crystal's structure and ground state.", "Nd is calculated as trivalent, with its 4f electrons held in the core, so their moment and levels are left out. Its PAW file is pslibrary's, regenerated with an added f projector that was set by agreement with VASP.", "r²SCAN puts Cu's and Ag's filled d levels too high, so such a compound's gap is typically 0.6 to 1.1 eV too narrow, and can close."], "structure": {"cell": {"a": 3.861, "b": 16.559, "c": 11.51}, "sites": [["Nd", "4a", 0, 0.1098, 0], ["Nd", "4a", 0, 0.1261, 0.3782], ["Cu", "4a", 0, 0.4375, 0.2345], ["Sc", "4a", 0, 0.1944, 0.676], ["S", "4a", 0, 0.0484, 0.6306], ["S", "4a", 0, 0.2875, 0.0233], ["S", "4a", 0, 0.3091, 0.3305], ["S", "4a", 0, 0.3528, 0.6851], ["S", "4a", 0, 0.4984, 0.9075]], "relaxed_in": "r²SCAN", "starting_structure": "a calculated one from the Alexandria database"}, "values": {"filled_shells": {"Nd 5d": {"electrons_per_atom": 1.8, "centre_eV": null, "lower_mark_eV": null, "upper_mark_eV": -1.7}, "Cu 3d": {"electrons_per_atom": 9.7, "centre_eV": -2.15, "lower_mark_eV": -4.0, "upper_mark_eV": -0.8}, "Sc 3d": {"electrons_per_atom": 1.7, "centre_eV": null, "lower_mark_eV": null, "upper_mark_eV": -1.1}, "S 3p": {"electrons_per_atom": 4.8, "centre_eV": -3.45, "lower_mark_eV": -5.1, "upper_mark_eV": -1.4}}, "shares_within_0.3_eV_of_the_valence_band_top_percent": {"S 3p": 46, "Cu 3d": 40, "Sc 3d": 7, "Nd 5d": 4, "the rest": 3}, "shares_within_0.3_eV_of_the_conduction_band_bottom_percent": {"Nd 5d": 34, "Sc 3d": 28, "S 3p": 23, "Cu 3d": 9, "the rest": 7}, "shares_of_the_highest_filled_state_percent": {"S 3p": 51, "Cu 3d": 39, "Sc 3d": 6, "Nd 5d": 2, "the rest": 2}, "shares_of_the_lowest_empty_state_percent": {"S 3p": 37, "Nd 5d": 22, "Sc 3d": 18, "Cu 3d": 18, "the rest": 6}}, "ground_state": {"method": "r²SCAN", "program": "our DFT code", "energy_above_hull_meV_per_atom": 4, "magnetic_order_without_4f_moments": "none"}, "notes_on_the_results": {"notes": ["Part of Nd 5d lies far down, among the s bands, which pull its lower mark down to −12.1 eV, and can pull its centre too, which comes out at −4.40 eV, so neither is given as a value.", "Part of Sc 3d lies far down, among the s bands, which pull its lower mark down to −9.7 eV, and can pull its centre too, which comes out at −3.54 eV, so neither is given as a value.", "Energies are from the valence-band top, and states are counted down to −12 eV, or −17 for Nd 5d, Sc 3d and S 3p. A shell may have gaps between its marks, so its centre is a mean and needn't be a level. Weight in a distant band can pull a mark far out, and the centre too."]}, "run_times": {"this_property": ["Our DFT code, r²SCAN single point with density of states (18 atoms, 192 k-points, 1,125-point k-mesh for the density of states): 76 s on 16 vCPUs (AMD EPYC)."]}}